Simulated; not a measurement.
{"formula": "Sr3InAlSn2", "space_group": "Imm2", "property": "Bader charges", "method": {"name": "r²SCAN, with Bader's analysis of the density", "program": "our DFT code", "known_error": "In our tests on over 100 crystals, our DFT code's and VASP's mean charges of an element differed by 0.01 e in the median, and by about 0.3 e at most, in perchlorates, where our DFT code's match a calculation with all the electrons."}, "notes": ["Sites are numbered by element in the order of the structure's list, and are given only where an element's atoms differ by 0.05 e or more.", "A Bader charge is not an oxidation state: in a salt it's usually smaller, and in an alloy it also counts how the atoms share the space.", "Our own script averages the atoms' charges, and gives any maximum of the density on a bond between two like atoms of a non-metal or metalloid to those atoms.", "Electrons between the atoms, as in an electride, count as an atom's unless the density has a maximum there.", "The values leave out spin–orbit coupling."], "structure": {"cell": {"a": 4.552, "b": 5, "c": 20.284}, "sites": [["Sr", "2a", 0, 0, 0], ["Sr", "2a", 0, 0, 0.3661], ["Sr", "2b", 0, 0.5, 0.6813], ["In", "2b", 0, 0.5, 0.2448], ["Al", "2b", 0, 0.5, 0.1155], ["Sn", "2a", 0, 0, 0.5408], ["Sn", "2a", 0, 0, 0.8293]], "relaxed_in": "r²SCAN", "starting_structure": "a calculated one from the Open Quantum Materials Database"}, "values": {"mean_charges_e": {"Sr": 1.36, "In": -1.04, "Al": 0.44, "Sn": -1.74}, "charges_of_unlike_sites_e": {"Sn1": -2.06, "Sn2": -1.42}, "mean_basin_volumes_Å3": {"Sr": 22.7, "In": 37.9, "Al": 23.0, "Sn": 50.9}}, "ground_state": {"method": "r²SCAN", "program": "our DFT code", "energy_above_hull_meV_per_atom": 14, "magnetic_order": "none"}, "run_times": {"this_property": ["Our DFT code, r²SCAN single point with Bader charges (7 atoms, 384 k-points): 39 s on 4 vCPUs (AMD EPYC)."]}}